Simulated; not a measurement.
{"formula": "GdPd2Al3", "space_group": "P6/mmm", "property": "orbital make-up of the electronic states", "method": {"name": "r²SCAN, with Löwdin's projections of the states", "program": "our DFT code", "known_error": "In our tests on 61 crystals, our DFT code and VASP agreed within 0.05 eV on a centre and 1 point on a share nine times in ten, but another choice of orbitals often changes a share by 10 to 60% of itself, and typically moves a centre by 0.1 eV, or by 0.3 for an early metal's d and 0.7 for a metal's p."}, "notes": ["Our DFT code projects the states on free atoms' orbitals, made orthogonal by Löwdin's method, and our own script averages over energy, so counts and shares are approximate.", "A shell's centre is the mean energy of the middle 80% of its filled states, over all its element's atoms, and its marks are the means around their 10% and 90% points. Its count includes its share of the bonds, so a formally empty shell has one too.", "r²SCAN puts Gd's filled 4f states about 3 eV too high, and its empty ones too low.", "Energies are from the Fermi level, and states are counted down to −12 eV, or −17 for Gd 5d and Al 3p. A shell may have gaps between its marks, so its centre is a mean and needn't be a level. Weight in a distant band can pull a mark far out, and the centre too.", "Densities of states are of both spins, and are converged to about 5%, except beside narrow peaks and in dips. Those at the Fermi level are averaged over about 0.1 eV, so beside a steep edge they take in its tail.", "The rest of the states lies in shells that aren't named, such as most elements' outer s, or in no orbital, as between the atoms. Most metals' empty p shells aren't projected on, so their neighbours' counts and shares take in part of that weight.", "The d shell of Gd is wide enough to take in part of the neighbours' states, so its weight in the filled states and at the Fermi level can be too high.", "These states are calculated without spin–orbit coupling, which would split Gd 4f.", "The remaining notes are on the crystal's structure and ground state.", "r²SCAN can choose the wrong magnetic order in a metal."], "caution": "The crystal's structure or ground state is in some doubt; see the notes after the results.", "values": {"filled_shells": {"Gd 5d": {"electrons_per_atom": 2.1, "centre_eV": -2.22, "lower_mark_eV": -5.9, "upper_mark_eV": -0.3}, "Gd 4f": {"electrons_per_atom": 7.0, "centre_eV": -5.26, "lower_mark_eV": -5.3, "upper_mark_eV": -5.2}, "Pd 4d": {"electrons_per_atom": 9.3, "centre_eV": -3.72, "lower_mark_eV": -5.1, "upper_mark_eV": -2.1}, "Al 3p": {"electrons_per_atom": 2.3, "centre_eV": -3.27, "lower_mark_eV": -7.2, "upper_mark_eV": -0.5}}, "states_at_the_fermi_level_per_eV_per_atom": 0.39, "mean_states_per_eV_per_atom_in_ranges_from_the_fermi_level": {"−1.5 to 0 eV": 0.52, "−0.3 to 0 eV": 0.44, "0 to 0.3 eV": 0.35, "0 to 1.5 eV": 0.29}, "shares_at_the_fermi_level_percent": {"Al 3p": 46, "Gd 5d": 26, "Pd 4d": 18, "Gd 4f": 1, "the rest": 9}, "states_at_the_fermi_level_per_eV_per_atom_of_its_element": {"Gd 5d": 0.6, "Gd 4f": 0.034, "Pd 4d": 0.21, "Al 3p": 0.36}}, "structure": {"cell": {"a": 5.386, "c": 4.212}, "sites": [["Gd", "1a", 0, 0, 0], ["Pd", "2c", "1/3", "2/3", 0], ["Al", "3g", 0.5, 0, 0.5]], "relaxed_in": "r²SCAN", "starting_structure": "a measured one from the Crystallography Open Database"}, "ground_state": {"method": "r²SCAN", "program": "our DFT code", "energy_above_hull_meV_per_atom": 0, "magnetic_order": "antiferromagnetic", "kind_of_order_is_decided_in_this_method": false}, "notes_on_the_results": {"notes": ["Within 1.5 eV of the Fermi level the density of states, per eV and atom and averaged over about 0.1 eV, is highest (0.67) at −0.50 eV. It stays above half of that from −1.58 to +0.18 eV, which reaches beyond those 1.5 eV. Within 1.5 eV of the Fermi level it is lowest (0.24) at +0.80 eV.", "The remaining notes are on the crystal's structure and ground state.", "The magnetic order is undecided, since the lowest states are too close to rank with confidence."]}, "run_times": {"this_property": ["Our DFT code, r²SCAN single point with density of states (12 atoms, 8×8×8 k-mesh, 15×15×15 k-mesh for the density of states, spin-polarised): 83 s on 16 vCPUs (AMD EPYC)."]}}